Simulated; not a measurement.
{"material": "amorphous GaNdO₃ on InGaAs₂", "family": "amorphous insulators on silicon, germanium and other cubic channels", "design": {"channel": "InGaAs2", "host": "Ga", "guest": "Nd", "share": 0.5, "nitrogen": 0}, "what": "one periodic stack of amorphous GaNdO₃ and InGaAs₂(001), with two interfaces", "formula": "Ga53In24Nd29As40O99", "method": "A stack is periodic, with two abrupt interfaces on InGaAs₂(001), and has no native oxide, interlayer, hydrogen or fixed charge. Both of the channel's faces end in Ga and In. The insulator has just enough extra anions to take the electrons of the faces' cut bonds. The channel is an unstrained, ordered cell of eight atoms, and not a random alloy. The insulator was melted and quenched between the faces by the learned potential PET-MAD, with every mass set to 25 u, under restraints that keep the channel whole, its back bonds free of anions, the anions apart and the film unpolarised. Then r²SCAN relaxed it for up to about eight steps at one k-point, with the channel's inner planes held, and lined up the two sides by the potentials at their atoms. The insulator's edges are medians over 6 cells of the glass alone, which PET-MAD quenched and r²SCAN relaxed. They are from PBE0 with 1/ε∞ of exact exchange, in one snapshot of PET-MAD's zero-point and 300 K vibrations. The channel's edges are HSE06's at r²SCAN's lattice, with the valence edge raised as spin–orbit coupling raises r²SCAN's. The code is our DFT code, but for the channel's lattice and spin–orbit shift and the glass's ε∞, which are VASP's.", "check_against_measurements": {"summary": "This method failed its check, against internal photoemission from one group on 12 channels and photoemission from seven groups on silicon. Between channels, a change in the insulator's conduction edge over the channel's valence edge was 0.68 eV off (root mean square), where 0.5 was allowed and predicting no change gives 0.70. A change of insulator was 0.69 eV off for electrons, against 0.64, and 0.87 for holes, against 0.92. Without silica, both were about twice as far off as predicting no change. Against internal photoemission, the conduction edges of insulators other than silica lay 0.5 eV too low on silicon, on average, and 0.5 eV too high on germanium. Barriers for holes were 0.7 eV too high on average, and Al₂O₃'s and HfO₂'s on silicon 0.9 to 2.3 eV too high. Nine of the alloy channels weren't compared, SiGe among them. The channel's gap, which the barrier for electrons subtracts, is unchecked, as are the density, the permittivity and the bonds.", "properties": {}}, "known_limit": "Where our DFT code holds a lanthanide's 4f shell in the core, it uses pslibrary's PAW files with an added f projector. That projector was set by agreement with VASP, so a repeat in VASP isn't wholly independent.", "caveats": ["The potential feels no long-range field, and it sets where the ions near the interface end up, and so the interface's dipole. Melting eight pairs again in r²SCAN moved their mean barriers by up to 0.7 eV, and the standard errors leave that out.", "A stack has a gap if r²SCAN gives it over 0.3 eV at its one k-point. The others are averaged in, and the mean is unsound if they are the majority.", "The learned potential treated Nd as La. DFT has Nd with its 4f shell in the core, so the edges leave out any 4f levels.", "By our own rule, a cell is partly crystallised if its cations' strongest Bragg peak is over half a perfect crystal's. Glassy ones have 0.15 to 0.4 of it, and some lie between.", "The hybrid's gaps of these glasses can miss those of real films by about 2 eV either way. Silica's is 9.9 eV against a measured 8.9 (Afanas'ev and Stesmans, 2000)."], "this_stack": {"electron_barrier_ev": 2.369, "hole_barrier_ev": 2.274, "r2scan_gap_at_one_k_point_ev": 1.358}, "mean_of_all_stacks": {"electron_barrier_ev": 2.08, "hole_barrier_ev": 2.563, "percent_with_a_gap": 100.0}, "partly_crystallised": false, "strongest_bragg_peak_of_the_cations": 0.253, "mean_atom_of_the_channel_faces": {"bonds_to_insulator_anions": 2.312, "bonds_to_insulator_cations": 0.125, "bonds_along_the_face": 0.0, "share_with_under_four_bonds": 0.062}, "largest_force_left_ev_angstrom": 0.211, "quench_ps": 13.8, "structure_from_learned_potential": {"lattice_angstrom": [[11.782, 0.0, 0.0], [0.0, 11.782, 0.0], [0.0, 0.0, 33.697]], "sites_fractional": [["Ga", 0.0134, 0.0124, 0.4293], ["In", 0.2133, 0.2224, 0.4356], ["Ga", 0.0067, 0.4852, 0.4297], ["In", 0.2866, 0.7598, 0.4367], ["Ga", 0.4698, 0.9791, 0.4207], ["In", 0.7607, 0.306, 0.4546], ["Ga", 0.5433, 0.5177, 0.4494], ["In", 0.7408, 0.7407, 0.4434], ["As", 0.1171, 0.3639, 0.3867], ["As", 0.3821, 0.1412, 0.3924], ["As", 0.1237, 0.8662, 0.3945], ["As", 0.4036, 0.6192, 0.3956], ["As", 0.621, 0.3784, 0.3977], ["As", 0.8776, 0.1435, 0.3988], ["As", 0.6259, 0.8737, 0.3935], ["As", 0.8883, 0.6314, 0.396], ["Ga", 0.9914, 0.2426, 0.348], ["In", 0.2489, 0.9995, 0.3492], ["Ga", 0.002, 0.7513, 0.3497], ["In", 0.2581, 0.5064, 0.3503], ["Ga", 0.5087, 0.2605, 0.3495], ["In", 0.7594, 0.0114, 0.3511], ["Ga", 0.5007, 0.7478, 0.3492], ["In", 0.752, 0.5018, 0.3512], ["As", 0.1151, 0.125, 0.3059], ["As", 0.385, 0.375, 0.3059], ["As", 0.1151, 0.625, 0.3059], ["As", 0.385, 0.875, 0.3059], ["As", 0.6151, 0.125, 0.3059], ["As", 0.885, 0.375, 0.3059], ["As", 0.6151, 0.625, 0.3059], ["As", 0.885, 0.875, 0.3059], ["Ga", 0.0, 0.0, 0.2622], ["In", 0.25, 0.25, 0.2622], ["Ga", 0.0, 0.5, 0.2622], ["In", 0.25, 0.75, 0.2622], ["Ga", 0.5, 0.0, 0.2622], ["In", 0.75, 0.25, 0.2622], ["Ga", 0.5, 0.5, 0.2622], ["In", 0.75, 0.75, 0.2622], ["As", 0.1151, 0.375, 0.2185], ["As", 0.385, 0.125, 0.2185], ["As", 0.1151, 0.875, 0.2185], ["As", 0.385, 0.625, 0.2185], ["As", 0.6151, 0.375, 0.2185], ["As", 0.885, 0.125, 0.2185], ["As", 0.6151, 0.875, 0.2185], ["As", 0.885, 0.625, 0.2185], ["Ga", 0.0, 0.25, 0.1748], ["In", 0.25, 0.0, 0.1748], ["Ga", 0.0, 0.75, 0.1748], ["In", 0.25, 0.5, 0.1748], ["Ga", 0.5, 0.25, 0.1748], ["In", 0.75, 0.0, 0.1748], ["Ga", 0.5, 0.75, 0.1748], ["In", 0.75, 0.5, 0.1748], ["As", 0.1151, 0.125, 0.1311], ["As", 0.385, 0.375, 0.1311], ["As", 0.1151, 0.625, 0.1311], ["As", 0.385, 0.875, 0.1311], ["As", 0.6151, 0.125, 0.1311], ["As", 0.885, 0.375, 0.1311], ["As", 0.6151, 0.625, 0.1311], ["As", 0.885, 0.875, 0.1311], ["Ga", 0.003, 0.9972, 0.0864], ["In", 0.252, 0.2468, 0.0879], ["Ga", 0.9887, 0.5054, 0.0882], ["In", 0.2443, 0.7558, 0.0859], ["Ga", 0.5012, 0.9994, 0.0894], ["In", 0.754, 0.2525, 0.0851], ["Ga", 0.5034, 0.4957, 0.0893], ["In", 0.7586, 0.7419, 0.0852], ["As", 0.1011, 0.3667, 0.0496], ["As", 0.3839, 0.115, 0.0437], ["As", 0.1173, 0.8842, 0.037], ["As", 0.3826, 0.6146, 0.0485], ["As", 0.6181, 0.3859, 0.0405], ["As", 0.8853, 0.1161, 0.0413], ["As", 0.617, 0.8793, 0.0462], ["As", 0.8758, 0.6062, 0.0368], ["Ga", 0.0199, 0.227, 0.0024], ["In", 0.2744, 0.9985, 0.9884], ["Ga", 0.0139, 0.7259, 0.0018], ["In", 0.2297, 0.4988, 0.0105], ["Ga", 0.5185, 0.2292, 0.007], ["In", 0.7404, 0.0012, 0.9975], ["Ga", 0.4836, 0.7602, 0.0107], ["In", 0.6709, 0.5305, 0.9819], ["Ga", 0.5325, 0.066, 0.5536], ["O", 0.9107, 0.8918, 0.8747], ["Nd", 0.9598, 0.6384, 0.6726], ["Nd", 0.7077, 0.2247, 0.7504], ["O", 0.2517, 0.3878, 0.9647], ["Ga", 0.6079, 0.1995, 0.9331], ["Nd", 0.5235, 0.3288, 0.5225], ["O", 0.15, 0.6352, 0.642], ["O", 0.2942, 0.2833, 0.578], ["Ga", 0.4902, 0.3426, 0.7018], ["Nd", 0.1941, 0.9525, 0.7023], ["Ga", 0.4542, 0.7271, 0.6639], ["Ga", 0.4743, 0.9766, 0.9079], ["O", 0.5741, 0.0081, 0.6416], ["Ga", 0.2554, 0.7307, 0.9569], ["O", 0.1798, 0.8239, 0.9228], ["O", 0.9707, 0.8734, 0.7923], ["O", 0.6612, 0.3986, 0.6317], ["O", 0.7392, 0.8512, 0.7545], ["Nd", 0.6709, 0.8666, 0.6094], ["O", 0.0848, 0.7733, 0.5004], ["O", 0.2131, 0.5289, 0.5361], ["O", 0.8814, 0.352, 0.7729], ["O", 0.3531, 0.8199, 0.9867], ["Nd", 0.8668, 0.5331, 0.8045], ["Ga", 0.3294, 0.7277, 0.7486], ["O", 0.3311, 0.0968, 0.629], ["Nd", 0.2981, 0.9314, 0.5195], ["Ga", 0.5114, 0.6673, 0.9254], ["O", 0.3703, 0.9159, 0.4545], ["O", 0.975, 0.7512, 0.6064], ["O", 0.8049, 0.2433, 0.5897], ["O", 0.1377, 0.1374, 0.974], ["O", 0.2167, 0.2836, 0.8944], ["O", 0.7567, 0.06, 0.7004], ["O", 0.9139, 0.4434, 0.6444], ["O", 0.4113, 0.1318, 0.5184], ["O", 0.1391, 0.3593, 0.766], ["O", 0.1269, 0.5844, 0.8848], ["Ga", 0.7668, 0.4412, 0.6684], ["O", 0.9087, 0.4047, 0.4634], ["Ga", 0.7851, 0.1614, 0.5426], ["O", 0.5952, 0.7778, 0.6796], ["Nd", 0.103, 0.0404, 0.7998], ["Nd", 0.4373, 0.6899, 0.5658], ["O", 0.0049, 0.3042, 0.9524], ["Nd", 0.3922, 0.3966, 0.9133], ["Nd", 0.788, 0.9753, 0.8137], ["O", 0.97, 0.9463, 0.5505], ["Ga", 0.2746, 0.2024, 0.5327], ["Ga", 0.8927, 0.8148, 0.749], ["Nd", 0.5028, 0.794, 0.8343], ["O", 0.9464, 0.9643, 0.4763], ["Ga", 0.2634, 0.4696, 0.4878], ["O", 0.6763, 0.8634, 0.8484], ["O", 0.567, 0.2105, 0.6973], ["O", 0.5557, 0.4755, 0.7187], ["Nd", 0.9653, 0.5515, 0.9218], ["O", 0.0375, 0.3113, 0.5831], ["O", 0.2231, 0.8428, 0.7555], ["O", 0.5337, 0.4878, 0.5637], ["O", 0.8986, 0.4124, 0.8712], ["O", 0.5231, 0.3482, 0.8607], ["O", 0.1267, 0.5162, 0.465], ["O", 0.1175, 0.0943, 0.4624], ["Ga", 0.0246, 0.0673, 0.513], ["Ga", 0.2677, 0.9069, 0.8827], ["Ga", 0.973, 0.9081, 0.6041], ["O", 0.4263, 0.8256, 0.6215], ["Nd", 0.7568, 0.7881, 0.9044], ["Nd", 0.4937, 0.1664, 0.8292], ["O", 0.8903, 0.6552, 0.8647], ["O", 0.7669, 0.5897, 0.6805], ["O", 0.4763, 0.2616, 0.9552], ["O", 0.6345, 0.1371, 0.9837], ["Ga", 0.1822, 0.6777, 0.524], ["O", 0.415, 0.4595, 0.4784], ["O", 0.0369, 0.2102, 0.8382], ["O", 0.7974, 0.3054, 0.6931], ["O", 0.4675, 0.9249, 0.5526], ["Ga", 0.2646, 0.2602, 0.7569], ["O", 0.815, 0.9622, 0.945], ["Ga", 0.5299, 0.4672, 0.6184], ["O", 0.2319, 0.7649, 0.5684], ["O", 0.9363, 0.1112, 0.7688], ["Nd", 0.0265, 0.3857, 0.5204], ["O", 0.8799, 0.6592, 0.7475], ["O", 0.3502, 0.3543, 0.7255], ["Nd", 0.7233, 0.584, 0.5309], ["Ga", 0.1446, 0.5232, 0.7603], ["Nd", 0.1573, 0.3798, 0.8397], ["O", 0.6147, 0.0555, 0.7818], ["O", 0.5775, 0.6485, 0.8758], ["O", 0.3506, 0.635, 0.9261], ["O", 0.6639, 0.5395, 0.8008], ["O", 0.6488, 0.4364, 0.4862], ["O", 0.4022, 0.9674, 0.8564], ["Nd", 0.6886, 0.1784, 0.6423], ["O", 0.6893, 0.041, 0.5606], ["O", 0.2305, 0.3058, 0.4929], ["Ga", 0.9168, 0.2301, 0.8038], ["Ga", 0.3998, 0.2317, 0.6141], ["O", 0.7935, 0.1798, 0.8337], ["Nd", 0.8868, 0.235, 0.8942], ["O", 0.3348, 0.6918, 0.6948], ["Nd", 0.006, 0.3037, 0.7085], ["O", 0.315, 0.7272, 0.4977], ["Ga", 0.9466, 0.8361, 0.5088], ["O", 0.7742, 0.5707, 0.9339], ["O", 0.8499, 0.9647, 0.6309], ["O", 0.1657, 0.0906, 0.5416], ["Nd", 0.6745, 0.4682, 0.8787], ["Nd", 0.5866, 0.9545, 0.7213], ["O", 0.531, 0.1996, 0.5857], ["Ga", 0.8962, 0.0081, 0.6837], ["O", 0.6885, 0.2183, 0.504], ["O", 0.3312, 0.4969, 0.8512], ["O", 0.2901, 0.5781, 0.7638], ["O", 0.1338, 0.9547, 0.8606], ["O", 0.6109, 0.6487, 0.4702], ["O", 0.7194, 0.2952, 0.9177], ["O", 0.8213, 0.7486, 0.4999], ["O", 0.4312, 0.3594, 0.6452], ["O", 0.4795, 0.7514, 0.7652], ["O", 0.0107, 0.1142, 0.6753], ["Ga", 0.1641, 0.2719, 0.9442], ["Nd", 0.0085, 0.9351, 0.9286], ["O", 0.3289, 0.0004, 0.9288], ["O", 0.1458, 0.6398, 0.982], ["Nd", 0.0506, 0.7548, 0.8427], ["O", 0.388, 0.9475, 0.6949], ["O", 0.9259, 0.1855, 0.5184], ["O", 0.9607, 0.8727, 0.7033], ["O", 0.5502, 0.2901, 0.7799], ["O", 0.1203, 0.9155, 0.6285], ["O", 0.5292, 0.8338, 0.9148], ["O", 0.873, 0.4685, 0.554], ["O", 0.3199, 0.2661, 0.8083], ["O", 0.4463, 0.5942, 0.6312], ["O", 0.956, 0.7544, 0.9511], ["Ga", 0.2745, 0.6235, 0.8752], ["Ga", 0.1381, 0.7604, 0.6117], ["Nd", 0.4644, 0.4535, 0.7927], ["O", 0.5828, 0.6907, 0.9752], ["Nd", 0.6564, 0.6462, 0.7348], ["Nd", 0.1285, 0.1771, 0.6193], ["O", 0.2045, 0.1203, 0.7444], ["O", 0.2922, 0.7633, 0.8531], ["O", 0.156, 0.3167, 0.6642], ["O", 0.0662, 0.5668, 0.8042], ["Ga", 0.4213, 0.9734, 0.6425], ["O", 0.628, 0.7152, 0.5714], ["Ga", 0.8969, 0.3707, 0.5966], ["O", 0.0822, 0.5183, 0.7103], ["O", 0.5481, 0.5016, 0.9354], ["O", 0.5691, 0.0944, 0.896], ["Nd", 0.2587, 0.4961, 0.6715]]}, "structure_after_r2scan": {"lattice_angstrom": [[11.782, 0.0, 0.0], [0.0, 11.782, 0.0], [0.0, 0.0, 33.697]], "sites_fractional": [["Ga", 0.0087, 0.0137, 0.4284], ["In", 0.2093, 0.2233, 0.4341], ["Ga", 0.0081, 0.4809, 0.4289], ["In", 0.2716, 0.7642, 0.446], ["Ga", 0.462, 0.977, 0.4267], ["In", 0.7562, 0.3177, 0.4562], ["Ga", 0.5415, 0.5263, 0.4515], ["In", 0.7486, 0.7419, 0.4432], ["As", 0.1167, 0.3629, 0.3845], ["As", 0.3828, 0.1386, 0.394], ["As", 0.122, 0.8671, 0.3951], ["As", 0.3948, 0.6287, 0.4001], ["As", 0.616, 0.3829, 0.3983], ["As", 0.8719, 0.1445, 0.3987], ["As", 0.6201, 0.8744, 0.3962], ["As", 0.8912, 0.6304, 0.3956], ["Ga", 0.9886, 0.2399, 0.3479], ["In", 0.2495, 0.9991, 0.3501], ["Ga", 0.0033, 0.752, 0.3496], ["In", 0.2604, 0.5089, 0.3517], ["Ga", 0.5086, 0.2592, 0.3502], ["In", 0.7551, 0.0088, 0.3521], ["Ga", 0.4978, 0.7475, 0.3511], ["In", 0.7517, 0.5013, 0.3518], ["As", 0.1151, 0.125, 0.3059], ["As", 0.385, 0.375, 0.3059], ["As", 0.1151, 0.625, 0.3059], ["As", 0.385, 0.875, 0.3059], ["As", 0.6151, 0.125, 0.3059], ["As", 0.885, 0.375, 0.3059], ["As", 0.6151, 0.625, 0.3059], ["As", 0.885, 0.875, 0.3059], ["Ga", 0.0, 0.0, 0.2622], ["In", 0.25, 0.25, 0.2622], ["Ga", 0.0, 0.5, 0.2622], ["In", 0.25, 0.75, 0.2622], ["Ga", 0.5, 0.0, 0.2622], ["In", 0.75, 0.25, 0.2622], ["Ga", 0.5, 0.5, 0.2622], ["In", 0.75, 0.75, 0.2622], ["As", 0.1151, 0.375, 0.2185], ["As", 0.385, 0.125, 0.2185], ["As", 0.1151, 0.875, 0.2185], ["As", 0.385, 0.625, 0.2185], ["As", 0.6151, 0.375, 0.2185], ["As", 0.885, 0.125, 0.2185], ["As", 0.6151, 0.875, 0.2185], ["As", 0.885, 0.625, 0.2185], ["Ga", 0.0, 0.25, 0.1748], ["In", 0.25, 0.0, 0.1748], ["Ga", 0.0, 0.75, 0.1748], ["In", 0.25, 0.5, 0.1748], ["Ga", 0.5, 0.25, 0.1748], ["In", 0.75, 0.0, 0.1748], ["Ga", 0.5, 0.75, 0.1748], ["In", 0.75, 0.5, 0.1748], ["As", 0.1151, 0.125, 0.1311], ["As", 0.385, 0.375, 0.1311], ["As", 0.1151, 0.625, 0.1311], ["As", 0.385, 0.875, 0.1311], ["As", 0.6151, 0.125, 0.1311], ["As", 0.885, 0.375, 0.1311], ["As", 0.6151, 0.625, 0.1311], ["As", 0.885, 0.875, 0.1311], ["Ga", 0.0034, 0.9966, 0.0856], ["In", 0.2525, 0.2462, 0.0863], ["Ga", 0.9882, 0.5038, 0.0862], ["In", 0.2427, 0.7566, 0.0856], ["Ga", 0.4982, 0.0032, 0.0877], ["In", 0.7513, 0.2561, 0.0839], ["Ga", 0.5037, 0.4946, 0.088], ["In", 0.7566, 0.7448, 0.0849], ["As", 0.1002, 0.3645, 0.0466], ["As", 0.3792, 0.1127, 0.0403], ["As", 0.1182, 0.8861, 0.0371], ["As", 0.3797, 0.6141, 0.0482], ["As", 0.6187, 0.389, 0.0382], ["As", 0.8868, 0.1188, 0.0406], ["As", 0.6183, 0.8836, 0.0455], ["As", 0.8725, 0.6114, 0.035], ["Ga", 0.0254, 0.2189, 0.9985], ["In", 0.2748, 0.9893, 0.9817], ["Ga", 0.0117, 0.7347, 0.9993], ["In", 0.2255, 0.5026, 0.0077], ["Ga", 0.515, 0.2314, 0.0049], ["In", 0.7408, 0.0075, 0.9957], ["Ga", 0.4842, 0.7606, 0.0118], ["In", 0.6794, 0.5471, 0.9804], ["Ga", 0.5409, 0.088, 0.5511], ["O", 0.9152, 0.9035, 0.8704], ["Nd", 0.9689, 0.6299, 0.6769], ["Nd", 0.7243, 0.2246, 0.7503], ["O", 0.2447, 0.3973, 0.9599], ["Ga", 0.6068, 0.209, 0.9312], ["Nd", 0.5281, 0.3444, 0.526], ["O", 0.1614, 0.6242, 0.6529], ["O", 0.2898, 0.2797, 0.5745], ["Ga", 0.505, 0.341, 0.7234], ["Nd", 0.2144, 0.9154, 0.7059], ["Ga", 0.4547, 0.7378, 0.6694], ["Ga", 0.4945, 0.9811, 0.9028], ["O", 0.5862, 0.0175, 0.6434], ["Ga", 0.2534, 0.7374, 0.9568], ["O", 0.1912, 0.8653, 0.9344], ["O", 0.9702, 0.9078, 0.7895], ["O", 0.6536, 0.4031, 0.6403], ["O", 0.7439, 0.8558, 0.7546], ["Nd", 0.6706, 0.8941, 0.5986], ["O", 0.1118, 0.7684, 0.4991], ["O", 0.2054, 0.5202, 0.5358], ["O", 0.8718, 0.3619, 0.774], ["O", 0.3568, 0.8203, 0.9873], ["Nd", 0.8772, 0.5389, 0.805], ["Ga", 0.3171, 0.7015, 0.7529], ["O", 0.3378, 0.0978, 0.6235], ["Nd", 0.3136, 0.9226, 0.529], ["Ga", 0.5098, 0.6718, 0.924], ["O", 0.3601, 0.9206, 0.4614], ["O", 0.9934, 0.7312, 0.6099], ["O", 0.8042, 0.2562, 0.5915], ["O", 0.1448, 0.133, 0.9705], ["O", 0.2384, 0.2791, 0.893], ["O", 0.7676, 0.0667, 0.6976], ["O", 0.9035, 0.4685, 0.64], ["O", 0.4272, 0.1487, 0.5165], ["O", 0.1413, 0.3254, 0.7639], ["O", 0.1241, 0.6462, 0.8845], ["Ga", 0.7736, 0.4448, 0.6712], ["O", 0.912, 0.4012, 0.4629], ["Ga", 0.7935, 0.1756, 0.5442], ["O", 0.585, 0.7793, 0.6945], ["Nd", 0.1005, 0.0573, 0.7993], ["Nd", 0.4523, 0.6851, 0.5729], ["O", 0.0083, 0.2883, 0.9472], ["Nd", 0.3954, 0.4108, 0.9132], ["Nd", 0.7873, 0.9795, 0.8133], ["O", 0.9919, 0.9286, 0.551], ["Ga", 0.2804, 0.1986, 0.5293], ["Ga", 0.8989, 0.8279, 0.748], ["Nd", 0.5032, 0.797, 0.8349], ["O", 0.9546, 0.9566, 0.4766], ["Ga", 0.2628, 0.4644, 0.4878], ["O", 0.6814, 0.8604, 0.8457], ["O", 0.5814, 0.2215, 0.7012], ["O", 0.5386, 0.4932, 0.7289], ["Nd", 0.964, 0.5795, 0.9132], ["O", 0.0399, 0.317, 0.5835], ["O", 0.2074, 0.8108, 0.7656], ["O", 0.5353, 0.4975, 0.5689], ["O", 0.8815, 0.4314, 0.8711], ["O", 0.5189, 0.3582, 0.8589], ["O", 0.1286, 0.5092, 0.4636], ["O", 0.107, 0.1024, 0.4598], ["Ga", 0.0327, 0.061, 0.5123], ["Ga", 0.28, 0.9241, 0.8822], ["Ga", 0.9868, 0.8871, 0.6051], ["O", 0.4479, 0.8321, 0.6244], ["Nd", 0.7658, 0.804, 0.903], ["Nd", 0.5025, 0.1747, 0.8267], ["O", 0.8977, 0.6724, 0.8592], ["O", 0.7789, 0.5799, 0.6958], ["O", 0.4746, 0.2699, 0.953], ["O", 0.6311, 0.1401, 0.981], ["Ga", 0.1989, 0.6735, 0.5298], ["O", 0.4161, 0.4603, 0.4812], ["O", 0.0367, 0.2199, 0.8401], ["O", 0.8105, 0.3045, 0.6921], ["O", 0.4861, 0.943, 0.5569], ["Ga", 0.2693, 0.2297, 0.7525], ["O", 0.817, 0.9715, 0.9429], ["Ga", 0.5239, 0.4695, 0.6242], ["O", 0.2456, 0.7534, 0.5752], ["O", 0.9448, 0.1412, 0.7635], ["Nd", 0.0297, 0.3861, 0.5198], ["O", 0.9168, 0.6757, 0.7565], ["O", 0.351, 0.324, 0.7218], ["Nd", 0.7306, 0.5922, 0.5297], ["Ga", 0.1294, 0.492, 0.7594], ["Nd", 0.1872, 0.3549, 0.8343], ["O", 0.6239, 0.0671, 0.7802], ["O", 0.535, 0.6319, 0.8702], ["O", 0.3469, 0.6383, 0.9274], ["O", 0.6743, 0.5473, 0.8067], ["O", 0.6496, 0.4475, 0.4877], ["O", 0.4185, 0.9773, 0.8523], ["Nd", 0.6873, 0.196, 0.6442], ["O", 0.6963, 0.0537, 0.5582], ["O", 0.2268, 0.3028, 0.4915], ["Ga", 0.9216, 0.2447, 0.804], ["Ga", 0.3978, 0.2391, 0.6115], ["O", 0.8001, 0.1807, 0.8321], ["Nd", 0.8803, 0.2531, 0.8926], ["O", 0.327, 0.7414, 0.6994], ["Nd", 0.0056, 0.2798, 0.7096], ["O", 0.3347, 0.7251, 0.5057], ["Ga", 0.9675, 0.8266, 0.5074], ["O", 0.7683, 0.6021, 0.9286], ["O", 0.8541, 0.9434, 0.6268], ["O", 0.1811, 0.077, 0.5371], ["Nd", 0.6755, 0.48, 0.8799], ["Nd", 0.6027, 0.9697, 0.7172], ["O", 0.5378, 0.2149, 0.5862], ["Ga", 0.8998, 0.0032, 0.6774], ["O", 0.6922, 0.2339, 0.5072], ["O", 0.3187, 0.5026, 0.8521], ["O", 0.273, 0.5486, 0.7501], ["O", 0.141, 0.9546, 0.8592], ["O", 0.6179, 0.6553, 0.4704], ["O", 0.7151, 0.3101, 0.9174], ["O", 0.8409, 0.7387, 0.4986], ["O", 0.4117, 0.3694, 0.6401], ["O", 0.4612, 0.6938, 0.7772], ["O", 0.0039, 0.1159, 0.6668], ["Ga", 0.1709, 0.2693, 0.9404], ["Nd", 0.0112, 0.9449, 0.9247], ["O", 0.3534, 0.0087, 0.9252], ["O", 0.142, 0.6462, 0.9805], ["Nd", 0.0547, 0.7745, 0.834], ["O", 0.4007, 0.9685, 0.6962], ["O", 0.9371, 0.181, 0.5216], ["O", 0.9644, 0.8725, 0.7009], ["O", 0.553, 0.3076, 0.7769], ["O", 0.1308, 0.8995, 0.6339], ["O", 0.5454, 0.8338, 0.9105], ["O", 0.8751, 0.47, 0.5501], ["O", 0.3157, 0.2219, 0.8056], ["O", 0.4499, 0.6033, 0.6384], ["O", 0.9565, 0.7664, 0.9481], ["Ga", 0.275, 0.636, 0.8752], ["Ga", 0.1527, 0.7432, 0.6195], ["Nd", 0.4872, 0.4872, 0.802], ["O", 0.5798, 0.6981, 0.9743], ["Nd", 0.6566, 0.6534, 0.7401], ["Nd", 0.1332, 0.1803, 0.6187], ["O", 0.203, 0.0896, 0.7426], ["O", 0.3102, 0.7792, 0.8586], ["O", 0.1593, 0.3053, 0.6658], ["O", 0.0779, 0.5224, 0.8088], ["Ga", 0.4312, 0.9844, 0.6431], ["O", 0.6394, 0.7234, 0.5694], ["Ga", 0.9011, 0.3813, 0.5954], ["O", 0.0602, 0.4859, 0.7112], ["O", 0.5534, 0.5093, 0.9359], ["O", 0.5825, 0.105, 0.8918], ["Nd", 0.2613, 0.4677, 0.6778]]}, "definitions": "The barrier for holes is the channel's valence edge less the insulator's, and that for electrons is the insulator's conduction edge less the channel's. By our own rule, the glass's valence edge passes over one filled level for every 20 anions, which in oxides usually puts it 0.2 to 0.7 eV under the highest, and with nitrogen can put it further. Its conduction edge passes over up to as many empty levels that are spread over fewer than ten atoms.", "run_times": ["r²SCAN and HSE06 on the channel's crystal in our DFT code (8 atoms): 279 s on 16 vCPUs (AMD EPYC).", "melt, quench and vibrations of the glass with PET-MAD, 6 runs (105 atoms): 993 to 2,172 s each on 4 vCPUs (AMD EPYC, Intel Xeon).", "r²SCAN relaxation of the glass in our DFT code, 6 runs (105 atoms): 308 to 794 s each on 16 vCPUs (AMD EPYC, Intel Xeon).", "levels of the glass in our DFT code, once with HSE06 and twice with dielectric-dependent PBE0, 6 runs (105 atoms): 303 to 572 s each on 16 vCPUs (AMD EPYC, Intel Xeon).", "melt and quench of the insulator on the channel with PET-MAD, 10 runs (245 atoms): 1,145 to 1,378 s each on 16 vCPUs (AMD EPYC).", "r²SCAN relaxation of the stack in our DFT code, 10 runs (245 atoms): 418 to 848 s each on 16 vCPUs (AMD EPYC, Intel Xeon)."]}